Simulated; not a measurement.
{"formula": "Ca5PdAg2", "space_group": "Pbam", "property": "electric field gradients and quadrupole couplings", "method": {"name": "r²SCAN", "program": "our DFT code", "known_error": "In our tests on 74 crystals, 83 quadrupole couplings of various elements lay typically 10% from the measured ones, and within 25% four times in five, though small ones can be far off."}, "notes": ["The gradients are for atoms at rest. Vzz is the tensor's principal value of largest size. A coupling is the size of eQVzz/h, for the isotope's tabulated quadrupole moment Q (Stone, IAEA, INDC(NDS)-0833, 2021). A site's number counts its element's sites in the structure's order.", "The gradient at Pd is what is left of large parts that cancel. In our repeats of gradients over 0.3 × 10²¹ V/m² that passed our other checks, our DFT code's and VASP's sizes differed by over a quarter at 3 of 36 sites of Pd and 12 of 55 of Pt."], "caution": "Some of these results are doubtful; see the notes after them.", "values": {"sites": {"Ca1": {"Vzz_1e21_V_per_m2": 2.26, "asymmetry": 0.02, "Vzz_axis": "at 86° to its shortest bond (to Ag)", "isotope": "43Ca", "quadrupole_coupling_size_MHz": 2.23, "highest_NQR_line_MHz": 0.479}, "Ca2": {"Vzz_1e21_V_per_m2": -0.46, "asymmetry": 0.55, "Vzz_axis": "at 55° to its shortest bond (to Pd)", "isotope": "43Ca", "quadrupole_coupling_size_MHz": 0.453, "highest_NQR_line_MHz": 0.094}, "Ca3": {"Vzz_1e21_V_per_m2": 1.25, "asymmetry": 0.86, "Vzz_axis": "at 80° to its shortest bond (to Pd)", "isotope": "43Ca", "quadrupole_coupling_size_MHz": 1.23, "highest_NQR_line_MHz": 0.243}, "Pd": {"Vzz_1e21_V_per_m2": -8.42, "asymmetry": 0.16, "isotope": "105Pd", "quadrupole_coupling_size_MHz": 134, "highest_NQR_line_MHz": 40.1}, "Ag": {"Vzz_1e21_V_per_m2": -1.86, "asymmetry": 0.8}}}, "structure": {"cell": {"a": 7.936, "b": 12.646, "c": 4.602}, "sites": [["Ca", "2a", 0, 0, 0], ["Ca", "4g", 0.1558, 0.2979, 0], ["Ca", "4h", 0.1783, 0.5838, 0.5], ["Pd", "2c", 0, 0.5, 0], ["Ag", "4h", 0.0572, 0.8325, 0.5]], "relaxed_in": "r²SCAN", "starting_structure": "a calculated one from the Alexandria database"}, "ground_state": {"method": "r²SCAN", "program": "our DFT code", "energy_above_hull_meV_per_atom": 35, "magnetic_order": "none"}, "notes_on_the_results": {"notes": ["At Ca2, a coarser mesh of k-points changes the gradient by 11%.", "At Pd and Ag, a coarser mesh of k-points may change the gradient by up to a quarter, or by 0.04 × 10²¹ V/m² where it is small.", "Where the asymmetry is near 1, Vzz's sign and axis say little."]}, "run_times": {"this_property": ["Our DFT code, r²SCAN single point with electric field gradients, 2 runs (16 atoms): 16 s (192 k-points) and 29 s (432 k-points) on 16 vCPUs."]}}